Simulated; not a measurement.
{"formula": "HfPdGe", "space_group": "P-62m", "property": "plasma frequency and Fermi velocity", "method": {"name": "r²SCAN", "program": "The DFT code and BoltzTraP2 26.3.1", "known_error": "In our tests on 28 metals, its plasma frequencies missed the measured ones by 13% in the median and were mostly too high, most of all in the magnets Fe and FeSn, at 1.7 and 2.6 times the measured."}, "notes": ["BoltzTraP2 interpolated the bands from 720 irreducible k-points. The sums over the Fermi surface are at 300 K, without spin–orbit coupling. The plasma frequency is Drude's, unscreened. All electrons are taken to have one mean free path λ, which isn't calculated. Correlations that make electrons heavier are left out."], "caution": "The crystal's structure or ground state is in some doubt; see the notes after the results.", "values": {"plasma_frequency_eV": 1.62, "rms_fermi_velocity_1e5_m_per_s": 2.75, "resistivity_times_mean_free_path_1e-16_ohm_m2": 62.4, "lowest_plasma_frequency_eV": 1.41, "highest_plasma_frequency_eV": 1.97, "resistivity_times_mean_free_path_along_best_axis_1e-16_ohm_m2": 47.9, "resistivity_times_mean_free_path_along_worst_axis_1e-16_ohm_m2": 73.4}, "structure": {"cell": {"a": 6.759, "c": 3.832}, "sites": [["Hf", "3f", 0.4116, 0, 0], ["Pd", "3g", 0.7404, 0, 0.5], ["Ge", "1a", 0, 0, 0], ["Ge", "2d", "1/3", "2/3", 0.5]], "relaxed_in": "r²SCAN", "starting_structure": "a calculated one from the Alexandria database"}, "ground_state": {"method": "r²SCAN", "program": "dft", "energy_above_hull_meV_per_atom": 37, "magnetic_order": "none"}, "notes_on_the_results": {"notes": ["The plasma frequency is 1.41 eV in the ab plane and 1.97 along c, with a root mean square of 1.62. On their own k-mesh, these sums have 0.22 states per eV and atom at the Fermi level.", "The resistivity times λ is 73.4 × 10⁻¹⁶ Ω m² in the ab plane and 47.9 along c, with a harmonic mean of 62.4.", "The remaining notes are on the crystal's structure and ground state.", "The crystal lies 37 meV per atom above another structure of this formula, one built by analogy with a form of HfPtGe, in space group Pnma.", "Another structure of this formula, one from the Materials Project in space group P2_1/m, lies 34 meV per atom below the crystal."]}, "run_times": {"this_property": ["r²SCAN single point with band energies, 2 runs (9 atoms, 360 k-points): 43 s (bands at 56 k-points) and 63 s (bands at 126 k-points) on 4 vCPUs (Intel Xeon).", "r²SCAN single point with band energies, 5 runs (9 atoms, 360 k-points): from 33 s to 45 s (both of those: bands at 320 k-points) on 16 vCPUs (Intel Xeon), summing to 3.4 min.", "BoltzTraP2, band interpolation and Boltzmann transport, 4 runs (9 atoms): from 3 s (6 bands, 56 irreducible k-points) to 9 s (7 bands, 720 irreducible k-points) on 4 vCPUs (AMD EPYC), summing to 22 s.", "Together these used 62 vCPU-minutes."]}}